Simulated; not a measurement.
{"film": "Rh", "face": "Rh(111)", "precursor": "Rh(acac)(cod)", "co_reactants": ["CH3CH2OH"], "abbreviations": {"Hacac": "acetylacetone (enol), C5H8O2", "acac": "acetylacetonate, C5H7O2", "cod": "1,5-cyclooctadiene, C8H12"}, "about": "A calculated cycle of thermal atomic layer deposition (ALD), in growth on one face of the film itself, so it says nothing of nucleation on another material. Its values are calculated, and use a measurement only where they say so. The precursor and the process may never have been tried, and volatility wasn't calculated. * marks an adsorbed species, (g) a gas and (s) a solid. Formulas show which atoms are joined, and no multiple bonds.", "caveat": "In rev-vdW-DF2's tests of this slab with Cl, CO and an adatom, a finer k-mesh than the energies' moved an energy of adsorption by up to 0.01 eV (0.6%), a wider cell (where the site was the same) by 0.04 eV (2.1%), and more held layers by 0.06 eV (3.0%), where the percentages are of those energies' mean size. The clean slab has no moment in rev-vdW-DF2, but r²SCAN+rVV10 has a magnetic state that is 3 meV an atom lower, which isn't used.", "series": ["Thermal ALD on Rh(111) with CH3CH2OH, in which the metal's precursor changes", "Thermal ALD on Rh(111) from Rh(acac)(cod), in which the co-reactant changes", "Thermal ALD from Rh(acac)(cod) and CH3CH2OH, in which the film or its face changes"], "conditions": "Rh(acac)(cod) at 10 Pa for 2 s, then CH3CH2OH at 100 Pa for 10 s, each followed by 5 s in vacuum.", "method": {"slab": "The slab was cut from the crystal at rev-vdW-DF2's lattice (a = 3.811 Å), and is 6.6 Å thick, with its lowest 50% of atoms held.", "dft": "Plane-wave PAW DFT in our DFT code. Each adsorbed fragment and each step was calculated alone on a slab about 11 to 14 Å wide. Learned potentials proposed poses and paths, and rev-vdW-DF2 gave the structures and the adsorbates' harmonic vibrations. r²SCAN+rVV10, optB88-vdW and RPBE are single points on those. optB88-vdW is close kin to rev-vdW-DF2, so their agreement shows little. RPBE has no dispersion, and can leave a molecule unbound on those structures, which acts as a false barrier to its landing, so its kinetics means little for bulky precursors.", "network": "The steps were listed by rule: the loss of each ligand, the scissions of small fragments, chosen transfers of H and of ligands, and the ways to volatile products. A step outside that list may be faster. A metal complex or silane that any of our cycles doses is taken only in the pose in which it lands, even where a step makes it on the face. Some have a form that is lower by 0.2 to about 2 eV, so such a step can be far too slow. A larger ligand breaks down only by the one or two routes that a rough search with the learned potential PET-MAD found easiest, and takes H in one order. That choice matters: for one Ru precursor, adding other cycles' carbon fragments cut the growth 7 to 600 times, and the precursor's own deposition thousands of times.", "rates": "Harmonic transition-state theory, on the adsorbates' own modes less a saddle's lowest, with those under 50 cm⁻¹ raised to that, and ideal gases with their full entropy. There's no tunnelling, and equivalent paths count once. Diffusion and a molecule's landing in its adsorbed state are assumed to have no barrier. An atom joins or leaves a solid, with no barrier, as a bare adatom. On a flat face a lone one usually lies well above the solid, so the last ligand may leave more easily at a real step or island. A metal atom can also do so with one of the face's O, as at a kink, and in a further run with one halogen. Either can give etching, which may or may not be real. Where DFT's layers of a compound film's own elements, or of Al or Zn, gather into islands, atoms also pass straight between those and the solids, which can speed etching as well as growth, though a step's values are a lone adatom's. Other atoms first have to leave theirs.", "simulation": "Our own mean-field rate equations, with 15 sites a nm² and nothing fitted to measurements, ran from the clean face for up to 100 cycles. Residues can go on building up for thousands, so even a growth that isn't marked as still changing may later fall, or stop. By-products never return, one with a metal, Si or B but no C or H leaves no faster than its vapour pressure in that functional allows (where it isn't also a reactant, and the calculated solids and 100 Pa of O2 can make it up; RPBE's is often many powers of ten above the others', and can give false etching), and the face keeps its structure. In a cycle, residues stay on top and block the face, and a solid that their chemical potentials favour is only noted. The precursor was also run by itself, on the steps that all its cycles on this face share, and once more with its metal's carbides, nitrides, oxides and phosphides free to grow and one atomic layer of the film within reach. Any carbon of its own can also become graphite, with no barrier, in a third such run, and in no other. In those three its own O, and its N except on a nitride, are crowded as its other fragments are. No other solid has a surface of its own, so the model can miss the growth of an oxide that ends a real window. The cycles ended sooner only where they repeated exactly, or were very slow to integrate. Any others are marked as still changing if their deposit varied by over 5% plus 0.005 atoms a nm² in the last 30, unless they swing. A swing's mean can depend on the time steps. Bare foreign adatoms that are under 1e-20 a site name no solid, unless the face also holds islands of them, or bare carbon chains.", "crowding": "A fragment's binding weakens as in DFT's layers of it, or of one with the same two or more atoms other than H, and steeply beyond the densest, which a small cell can make too sharp for a large ligand. Any other, and NH3, is raised by the layer's spreading pressure times its van der Waals footprint, and if it's volatile by at most its binding. Any attraction in DFT's layers is left out, unless single atoms gather into islands. A gas with a calculated vapour pressure counts as volatile above 1e-4 Pa, a sharp switch that can itself start or stop the growth. Only this cycle's own layers lend their curves, so another cycle on this face may crowd the same fragment differently. A molecule that may lie on top of the layer takes almost no room, so one that evaporates slowly can pile up past a layer. A metal complex's saddle is raised as its reactants are, and any other by the mean of its two sides. There are no hydrogen bonds between unlike species, so NH3 and H2O are hindered too much. In 5678 of our rev-vdW-DF2 calculations of a fragment or a saddle in a layer of another, made after this rule was chosen, the mean rise was 0.52 eV, and 0.80 eV by this rule, whose mean error was 0.50 eV (77% of the rises' mean size). 40% of those layers were of O, CO, Cl or F, and 75% on pure metals. A full layer can jam, since a step's products need their whole size in it, which can give a false lack of growth. Growth can be very sensitive to those sizes: making one residue 7% smaller cut one cycle's a hundredfold, and giving fragments that differ only in H their own sizes, in place of one, moved some onsets by over 200 K, in several functionals alike. The model also assumes that H crowds only H, that bare metal atoms crowd only each other, that a co-reactant's own O, N, halogen, Si, B, Al or Zn species crowd only each other (but for O beside a halide or oxide precursor), and that all the rest crowd each other. In DFT's layers those groups do crowd each other. The assumption stands in for a real layer's defects and for reactions on top of it, so the groups' amounts can add up to more than a real face holds. One further run has a single group. Where a layer was calculated in two cells, and its lone fragment binds more strongly in the wider one than in the narrower, that gain counts as part of the crowding here, also for the fragments that take its curve, and so isn't in the printed steps."}, "checks_against_measurements": ["This model missed our pass mark against published processes (70% of each outcome right, and temperatures within 50 K, better than guessing their median and 75% in order). So did an earlier version, whose cases guided its changes. It ran at its own doses, on flat faces, and is fitted to no case, but wasn't built blind to any. Growth counted, self-limited or not, at any temperature that the paper tried, unless one foreign solid stayed favoured. The figures are rev-vdW-DF2's. Its new cases are too few for a pass. Of 6 processes that grew the metal, it grew it in 3, but all of those are just old cases with one more dose. In 6 that grew an oxide or a nitride, it grew no metal, but nothing else either. For 7 precursors, its temperatures of decomposition were a mean 219 K from the published ones (42% of the absolute temperature; +162 K with its sign), or 120 K (23%; +40 K) if their carbon can become graphite, against 85 K for guessing their median. Many of the published ones are only upper bounds, and one is disputed. On the old cases, which are no test of the changes, it grew the metal in 19 of the 24 that did (RPBE in 4, and rev-vdW-DF2 in 2 if every adsorbate crowds every other), and wrongly in 3 of the 11 that didn't. It was off by 78 K (16%; +58 K) in 18 lowest reported temperatures of growth, against 47 K for guessing, and by 267 K (50%; +255 K) in 8 of decomposition, or 126 K (24%; +37 K) with graphite, against 86 K. Temperatures outside 50 to 650 °C count as those ends, and without graphite 9 of the 15 precursors didn't decompose below 650 °C. Most of the processes that grew the metal burn the ligands of Ru, Rh or Ir, and none confirms the model's growth from a chloride, or of a silicide or an aluminide.", "Against the tabulated enthalpies of 26 whole reactions of 12 precursors (halides, carbonyls and RuO₄), for each molecule of precursor, the mean absolute error was 1.57 eV (47% of the mean size) in rev-vdW-DF2, 1.59 (47%) in r²SCAN+rVV10, 1.94 (57%) in optB88-vdW and 1.76 (52%) in RPBE. Every one was too far uphill in every method, so the methods' spread doesn't show this error. VASP repeated three of them in all but RPBE, and was a further 0.05 to 0.36 eV uphill (2% to 13% of the error). In rev-vdW-DF2, 93 differences between them of over 0.3 eV (5.1 on average) were 15% off, and 95% had the right sign. So rev-vdW-DF2 missed our pass mark (0.5 eV and 15%). For 3 that burn two precursors' ligands, the mean absolute error was 5.53 eV (8.9% of the mean size) in rev-vdW-DF2, 4.46 (7.1%) in r²SCAN+rVV10, 5.67 (9.1%) in optB88-vdW and 4.88 (7.8%) in RPBE. So rev-vdW-DF2 missed our pass mark (the same).", "Against 15 barriers of small molecules on Ru, Rh, Ir and NiAl, derived from measurements (three are those of functionals that match molecular beams, one of them RPBE), the mean absolute error was 0.41 eV (46% of the mean size) in rev-vdW-DF2, 0.50 (55%) in r²SCAN+rVV10, 0.35 (39%) in optB88-vdW and 0.16 (18%) in RPBE. On average rev-vdW-DF2 put the 7 from the gas 0.56 eV (77%) too low, the 5 splittings on the surface 0.29 eV (31%) too low and the 3 recombinations 0.28 eV (22%) too high. In rev-vdW-DF2, 29 differences between them of over 0.2 eV (0.87 on average) were 58% off, and 86% had the right sign. So rev-vdW-DF2 missed our pass mark (0.2 eV and 25%, with differences under 50% off and 85% right in sign). RPBE met it. Trends between faces are barely tested. No measured case had a halogen, a precursor or a large ligand, or was on Mo or a silicide.", "Against 9 binding energies of H, O and small molecules on Ru, Rh and Ir, derived from measurements, the mean absolute error was 0.33 eV (29% of the mean size) in rev-vdW-DF2, 0.49 (43%) in r²SCAN+rVV10, 0.33 (29%) in optB88-vdW and 0.29 (25%) in RPBE. In rev-vdW-DF2, all of them were too strong. RPBE's error is mostly that of NH₃ and two alkanes, which it binds too weakly or not at all. In rev-vdW-DF2, 7 differences between them of over 0.2 eV (0.61 on average) were 25% off, and 100% had the right sign. So rev-vdW-DF2 missed our pass mark (0.2 eV and 25%, with differences under 50% off and 85% right in sign). Trends between faces are barely tested. No measured case had a halogen, a precursor or a large ligand, or was on Mo or a compound."], "this_network": {"fragments": 94, "steps": {"with a saddle": 126, "with no saddle on their lowest proposed path": 1, "with an estimated top": 3}, "layers": 12}, "how_steps_are_given": "Each functional's list is the reaction energy and the barrier (electronic, in eV), and log10 of the rate constant per second at 200, 300 and 400 °C. All are for the bare face, and count from reactants that lie apart, so crowding changes them. A rate is the constant times each reactant's coverage, and a landing's is for one site at its dose's pressure. The bonds and the prefactor are rev-vdW-DF2's, and the prefactor goes with the electronic barrier at 300 °C. The lists of fastest steps rank only scissions, chosen transfers and desorption, and not additions or most other reverse steps, which may be faster.", "cycle": {"simulation": "rev-vdW-DF2's at 400 °C", "outcome": "no growth of Rh, with solid C favoured", "route": "A closed route for one unit of film, which doesn't run at any useful rate. It's pieced together from the commonest steps in any of that simulation's cycles, with a preference for taking up a co-reactant and for ordinary by-products.", "net": {"reaction": "Rh(acac)(cod)(g) + 3/4 CH3CH2OH(g) → Rh(s) + 7/4 CH2CO(g) + 5 C2H4(g) + CO(g)", "electronic energy, and free energy at 200, 300 and 400 °C with each gas at 1 bar, in eV": {"rev-vdW-DF2": [6.49, 0.85, -0.19, -1.22], "r²SCAN+rVV10": [7.12, 1.48, 0.44, -0.59], "optB88-vdW": [6.25, 0.62, -0.42, -1.45], "RPBE": [4.65, -0.99, -2.03, -3.06]}, "agreement": "The functionals disagree on the sign at 300 °C, where they differ by up to 2.47 eV, or 321% of its mean size.", "by_other_methods": {"about": "Enthalpy at 298 K, partly from measurement. The gases and the solid's free atoms are in each method, in Gaussians, with rev-vdW-DF2's vibrations. The atoms condense by their elements' measured enthalpies of sublimation (CRC Handbook, 2000), and a compound forms from its elements in rev-vdW-DF2. It has no spin–orbit coupling, whose lowering of a heavy atom would put deposition further downhill. No rate or simulation uses it. Against the tabulated enthalpies of 12 reductions of gaseous halides and oxides by H₂, the mean absolute error was 0.46 eV (20% of the mean size) in ωB97M-V, 0.55 (23%) in ωB97M(2) and 0.35 (15%) in CCSD(T). So ωB97M-V missed our pass mark (0.5 eV and 15%). On the 26 reactions by which the slabs' methods were checked, the mean absolute error was 0.72 eV (21% of the mean size) in ωB97M-V, 0.85 (25%) in ωB97M(2) and 0.32 (9.4%) in CCSD(T). On the 3 that burn ligands, the mean absolute error was 1.68 eV (2.7% of the mean size) in ωB97M-V, 1.68 (2.7%) in ωB97M(2) and 0.32 (2.1%) in CCSD(T) (on the 1 that gave a value). No scored case had Rh or Ir.", "enthalpy_at_25_°C_eV": {"CCSD(T)": 5.36, "ωB97M-V": 5.03, "ωB97M(2)": 5.69}}}, "doses": [{"dose": "Rh(acac)(cod)", "sum": "Rh(acac)(cod)(g) + 3 CCHCHCHCCHCHC* → Rh(s) + CH2CO(g) + 6 CCHCHC* + 5 C2H4(g) + CO(g)", "steps": [{"step": "Rh(acac)(cod)(g) → Rh(acac)(cod)*", "rev-vdW-DF2": [-2.69, 0.0, 3.7, 3.6, 3.6], "r²SCAN+rVV10": [-3.38, 0.0, 3.7, 3.6, 3.6], "optB88-vdW": [-2.74, 0.0, 3.7, 3.6, 3.6], "RPBE": [0.5, 0.5, -8.7, -7.8, -7.1]}, {"step": "Rh(acac)(cod)* → Rh(cod)* + acac*", "rev-vdW-DF2": [0.01, 0.35, 10.0, 10.7, 11.2], "r²SCAN+rVV10": [0.12, 0.48, 8.7, 9.6, 10.3], "optB88-vdW": [0.04, 0.36, 9.9, 10.6, 11.1], "RPBE": [-0.37, 0.08, 12.9, 13.1, 13.1], "bonds_at_the_saddle": "Rh–O 3.06 Å", "log10_prefactor": 13.8}, {"step": "Rh(cod)* → Rh(cyclo[CH2CH2CHCHCH2CHCHCH])* + H*", "rev-vdW-DF2": [0.12, 0.98, 3.3, 4.9, 6.0], "r²SCAN+rVV10": [0.09, 0.9, 4.1, 5.5, 6.6], "optB88-vdW": [0.18, 1.06, 2.4, 4.2, 5.4], "RPBE": [0.2, 1.36, -0.8, 1.5, 3.2], "bonds_at_the_saddle": "C–H 1.18 Å", "log10_prefactor": 13.5}, {"step": "Rh(cyclo[CH2CH2CHCHCH2CHCHCH])* → Rh* + cyclo[CH2CH2CHCHCH2CHCHCH]*", "note": "Its top is the highest of several saddles.", "rev-vdW-DF2": [0.19, 1.14, 1.4, 3.3, 4.5], "r²SCAN+rVV10": [-0.02, 1.01, 2.8, 4.4, 5.5], "optB88-vdW": [0.3, 1.21, 0.6, 2.6, 4.0], "RPBE": [1.02, 1.96, -7.3, -4.0, -1.6], "bonds_at_the_saddle": "Rh–C 2.02 Å", "log10_prefactor": 13.3}, {"step": "cyclo[CH2CH2CHCHCH2CHCHCH]* → cyclo[CH2CHCHCHCH2CHCHCH]* + H*", "rev-vdW-DF2": [-0.43, 0.4, 9.9, 10.5, 10.9], "r²SCAN+rVV10": [-0.5, 0.38, 10.1, 10.6, 11.0], "optB88-vdW": [-0.34, 0.5, 8.9, 9.6, 10.2], "RPBE": [-0.25, 0.55, 8.4, 9.2, 9.8], "bonds_at_the_saddle": "C–H 1.48 Å", "log10_prefactor": 14.0}, {"step": "cyclo[CH2CHCHCHCH2CHCHCH]* → cyclo[CCHCH2CHCHCHCH2CH]* + H*", "rev-vdW-DF2": [0.06, 0.55, 8.6, 9.4, 10.0], "r²SCAN+rVV10": [0.03, 0.55, 8.5, 9.3, 9.9], "optB88-vdW": [0.13, 0.62, 7.8, 8.7, 9.4], "RPBE": [0.11, 0.61, 7.9, 8.8, 9.5], "bonds_at_the_saddle": "C–H 1.62 Å", "log10_prefactor": 14.2}, {"step": "cyclo[CCHCH2CHCHCHCH2CH]* → cyclo[CCCH2CHCHCHCH2CH]* + H*", "rev-vdW-DF2": [-0.12, 0.45, 9.4, 10.1, 10.5], "r²SCAN+rVV10": [-0.14, 0.46, 9.3, 10.0, 10.4], "optB88-vdW": [-0.06, 0.51, 8.8, 9.5, 10.1], "RPBE": [-0.08, 0.5, 8.9, 9.6, 10.1], "bonds_at_the_saddle": "C–H 1.57 Å", "log10_prefactor": 14.0}, {"step": "cyclo[CCCH2CHCHCHCH2CH]* → cyclo[CCCH2CHCHCCH2CH]* + H*", "rev-vdW-DF2": [-0.08, 0.58, 8.2, 9.0, 9.6], "r²SCAN+rVV10": [-0.11, 0.59, 8.0, 8.9, 9.5], "optB88-vdW": [0.08, 0.73, 6.6, 7.7, 8.5], "RPBE": [0.13, 0.79, 6.0, 7.2, 8.1], "bonds_at_the_saddle": "C–H 1.52 Å", "log10_prefactor": 14.1}, {"step": "cyclo[CCCH2CHCHCCH2CH]* → cyclo[CCCH2CHCHCCHCH]* + H*", "rev-vdW-DF2": [-0.29, 0.53, 9.0, 9.7, 10.3], "r²SCAN+rVV10": [-0.36, 0.49, 9.4, 10.1, 10.6], "optB88-vdW": [-0.18, 0.66, 7.6, 8.6, 9.3], "RPBE": [-0.19, 0.64, 7.9, 8.8, 9.5], "bonds_at_the_saddle": "C–H 1.49 Å", "log10_prefactor": 14.4}, {"step": "cyclo[CCCH2CHCHCCHCH]* → cyclo[CCCHCHCCHCHCH]* + H*", "rev-vdW-DF2": [-0.32, 0.69, 7.0, 8.1, 8.8], "r²SCAN+rVV10": [-0.42, 0.64, 7.4, 8.4, 9.2], "optB88-vdW": [-0.28, 0.76, 6.1, 7.4, 8.3], "RPBE": [-0.28, 0.75, 6.2, 7.5, 8.3], "bonds_at_the_saddle": "C–H 1.48 Å", "log10_prefactor": 14.1}, {"step": "cyclo[CCCHCHCCHCHCH]* → CCHCHCHCCHCHC*", "rev-vdW-DF2": [-0.56, 0.98, 3.1, 4.8, 6.1], "r²SCAN+rVV10": [-0.74, 0.96, 3.2, 4.9, 6.2], "optB88-vdW": [-0.52, 1.02, 2.5, 4.4, 5.7], "RPBE": [-0.53, 1.0, 2.8, 4.6, 5.9], "bonds_at_the_saddle": "C–C 1.95 Å", "log10_prefactor": 13.4}, {"step": "acac* → CH3C(O)CHC(CH2)O* + H*", "rev-vdW-DF2": [-0.29, 0.39, 10.5, 11.1, 11.4], "r²SCAN+rVV10": [-0.41, 0.32, 11.2, 11.6, 11.9], "optB88-vdW": [-0.25, 0.46, 9.8, 10.4, 10.9], "RPBE": [-0.26, 0.43, 10.1, 10.7, 11.2], "bonds_at_the_saddle": "C–H 1.42 Å", "log10_prefactor": 14.5}, {"step": "CH3C(O)CHC(CH2)O* → CH2C(O)CHC(CH2)O* + H*", "rev-vdW-DF2": [-0.4, 0.26, 10.7, 10.9, 11.1], "r²SCAN+rVV10": [-0.52, 0.2, 11.3, 11.4, 11.6], "optB88-vdW": [-0.29, 0.39, 9.3, 9.8, 10.2], "RPBE": [-0.12, 0.52, 7.9, 8.7, 9.2], "bonds_at_the_saddle": "C–H 1.44 Å", "log10_prefactor": 13.2}, {"step": "CH2C(O)CHC(CH2)O* → CH2C(O)CHC(CH)O* + H*", "rev-vdW-DF2": [0.54, 1.13, 3.2, 5.1, 6.4], "r²SCAN+rVV10": [0.63, 1.24, 2.0, 4.1, 5.5], "optB88-vdW": [0.62, 1.2, 2.4, 4.4, 5.8], "RPBE": [0.38, 0.99, 4.7, 6.3, 7.4], "bonds_at_the_saddle": "C–H 1.58 Å", "log10_prefactor": 15.0}, {"step": "CH2C(O)CHC(CH)O* → CH2C(O)CHCO* + CH*", "rev-vdW-DF2": [-0.68, 0.52, 7.8, 8.7, 9.4], "r²SCAN+rVV10": [-0.86, 0.52, 7.8, 8.7, 9.4], "optB88-vdW": [-0.59, 0.6, 7.0, 8.1, 8.8], "RPBE": [-0.45, 0.65, 6.4, 7.6, 8.4], "bonds_at_the_saddle": "C–C 1.82 Å", "log10_prefactor": 13.3}, {"step": "CCHCHCHCCHCHC* → CHCHCHC* + CCHCHC*", "times": "4", "rev-vdW-DF2": [0.26, 1.37, -0.4, 2.1, 3.9], "r²SCAN+rVV10": [0.2, 1.45, -1.3, 1.3, 3.2], "optB88-vdW": [0.35, 1.34, -0.1, 2.3, 4.1], "RPBE": [0.24, 1.23, 1.1, 3.3, 4.9], "bonds_at_the_saddle": "C–C 1.98 Å", "log10_prefactor": 14.1}, {"step": "CH2C(O)CHCO* → CH2C(CH)O* + CO*", "rev-vdW-DF2": [-0.26, 0.82, 5.4, 6.9, 7.9], "r²SCAN+rVV10": [-0.28, 0.91, 4.4, 6.1, 7.3], "optB88-vdW": [-0.23, 0.81, 5.5, 7.0, 8.0], "RPBE": [-0.44, 0.6, 7.7, 8.8, 9.6], "bonds_at_the_saddle": "C–C 1.83 Å", "log10_prefactor": 14.1}, {"step": "CH2C(CH)O* → CH2C(C)O* + H*", "rev-vdW-DF2": [-0.1, 0.45, 10.3, 10.9, 11.4], "r²SCAN+rVV10": [-0.17, 0.56, 9.1, 10.0, 10.6], "optB88-vdW": [-0.02, 0.47, 10.1, 10.8, 11.3], "RPBE": [-0.04, 0.23, 12.6, 12.9, 13.1], "bonds_at_the_saddle": "C–H 1.55 Å", "log10_prefactor": 14.9}, {"step": "CH2C(C)O* → CH2CO* + C*", "rev-vdW-DF2": [-0.29, 0.55, 8.4, 9.3, 10.0], "r²SCAN+rVV10": [-0.39, 0.65, 7.3, 8.5, 9.3], "optB88-vdW": [-0.27, 0.54, 8.5, 9.4, 10.1], "RPBE": [-0.27, 0.39, 10.1, 10.8, 11.2], "bonds_at_the_saddle": "C–C 1.99 Å", "log10_prefactor": 14.2}, {"step": "CHCHCHC* → CCHCHC* + H*", "times": "4", "rev-vdW-DF2": [-0.25, 0.33, 10.8, 11.2, 11.5], "r²SCAN+rVV10": [-0.31, 0.3, 11.0, 11.4, 11.7], "optB88-vdW": [-0.21, 0.38, 10.2, 10.7, 11.1], "RPBE": [-0.23, 0.36, 10.4, 10.9, 11.3], "bonds_at_the_saddle": "C–H 1.57 Å", "log10_prefactor": 14.1}, {"step": "CCHCHC* → CHCHC* + C*", "times": "2", "rev-vdW-DF2": [0.54, 1.53, -2.7, 0.0, 2.0], "r²SCAN+rVV10": [0.39, 1.54, -2.8, 0.0, 1.9], "optB88-vdW": [0.56, 1.56, -3.1, -0.3, 1.7], "RPBE": [0.59, 1.58, -3.3, -0.4, 1.6], "bonds_at_the_saddle": "C–C 2.08 Å", "log10_prefactor": 13.5}, {"step": "CHCHC* → CHC* + CH*", "times": "2", "rev-vdW-DF2": [-0.07, 1.14, 2.0, 4.1, 5.5], "r²SCAN+rVV10": [-0.16, 1.19, 1.5, 3.6, 5.1], "optB88-vdW": [0.0, 1.17, 1.7, 3.8, 5.2], "RPBE": [-0.01, 1.18, 1.6, 3.7, 5.2], "bonds_at_the_saddle": "C–C 2.00 Å", "log10_prefactor": 14.1}, {"step": "CH2CO* → CH2CO(g)", "rev-vdW-DF2": [1.78, 1.78, -0.5, 2.7, 4.9], "r²SCAN+rVV10": [2.08, 2.08, -3.7, 0.0, 2.6], "optB88-vdW": [1.71, 1.71, 0.2, 3.3, 5.4], "RPBE": [0.81, 0.81, 9.8, 11.2, 12.1], "log10_prefactor": 18.3}, {"step": "CHC* + H* → C2H2*", "times": "2", "rev-vdW-DF2": [-0.27, 0.7, 6.0, 7.3, 8.3], "r²SCAN+rVV10": [-0.17, 0.75, 5.4, 6.8, 7.8], "optB88-vdW": [-0.4, 0.7, 6.0, 7.3, 8.3], "RPBE": [-0.39, 0.7, 6.0, 7.3, 8.2], "bonds_at_the_saddle": "C–H 1.61 Å", "log10_prefactor": 13.5}, {"step": "CO* → CO(g)", "rev-vdW-DF2": [2.1, 2.1, -5.7, -1.9, 0.7], "r²SCAN+rVV10": [2.3, 2.3, -7.8, -3.7, -0.8], "optB88-vdW": [2.0, 2.0, -4.6, -1.0, 1.5], "RPBE": [1.58, 1.58, -0.2, 2.7, 4.6], "log10_prefactor": 16.6}, {"step": "C* + H* → CH*", "times": "3", "rev-vdW-DF2": [-0.28, 0.74, 5.5, 6.9, 7.8], "r²SCAN+rVV10": [-0.17, 0.82, 4.7, 6.2, 7.3], "optB88-vdW": [-0.35, 0.74, 5.5, 6.9, 7.9], "RPBE": [-0.37, 0.73, 5.6, 7.0, 8.0], "bonds_at_the_saddle": "C–H 1.61 Å", "log10_prefactor": 13.4}, {"step": "2 CH* → C2H2*", "times": "3", "rev-vdW-DF2": [0.46, 1.14, 0.6, 2.8, 4.3], "r²SCAN+rVV10": [0.57, 1.21, -0.1, 2.1, 3.7], "optB88-vdW": [0.4, 1.13, 0.7, 2.9, 4.4], "RPBE": [0.4, 1.13, 0.8, 2.9, 4.4], "bonds_at_the_saddle": "C–C 2.31 Å", "log10_prefactor": 12.8}, {"step": "C2H2* + H* → CH2CH*", "times": "5", "rev-vdW-DF2": [0.42, 0.63, 6.1, 7.3, 8.2], "r²SCAN+rVV10": [0.46, 0.67, 5.7, 7.0, 7.9], "optB88-vdW": [0.37, 0.64, 6.0, 7.3, 8.1], "RPBE": [0.35, 0.62, 6.2, 7.4, 8.3], "bonds_at_the_saddle": "C–H 1.50 Å", "log10_prefactor": 12.9}, {"step": "CH2CH* + H* → C2H4*", "times": "5", "rev-vdW-DF2": [0.07, 0.52, 7.1, 8.2, 8.9], "r²SCAN+rVV10": [0.17, 0.62, 6.1, 7.3, 8.2], "optB88-vdW": [-0.08, 0.48, 7.6, 8.6, 9.3], "RPBE": [-0.13, 0.49, 7.5, 8.5, 9.2], "bonds_at_the_saddle": "C–H 1.61 Å", "log10_prefactor": 12.8}, {"step": "C2H4* → C2H4(g)", "times": "5", "rev-vdW-DF2": [1.26, 1.26, 3.3, 5.4, 6.9], "r²SCAN+rVV10": [1.49, 1.49, 0.7, 3.3, 5.1], "optB88-vdW": [1.23, 1.23, 3.6, 5.7, 7.2], "RPBE": [0.51, 0.51, 11.2, 12.0, 12.5], "log10_prefactor": 16.5}, {"step": "Rh* → Rh(s)", "reaction_energy_eV": {"rev-vdW-DF2": -1.55, "r²SCAN+rVV10": -1.62, "optB88-vdW": -1.47, "RPBE": -1.36}}]}, {"dose": "CH3CH2OH", "sum": "3/4 CH3CH2OH(g) + 6 CCHCHC* → 3 CCHCHCHCCHCHC* + 3/4 CH2CO(g)", "steps": [{"step": "CH3CH2OH(g) → CH3CH2OH*", "times": "3/4", "rev-vdW-DF2": [-0.75, 0.0, 5.1, 5.0, 5.0], "r²SCAN+rVV10": [-0.95, 0.0, 5.1, 5.0, 5.0], "optB88-vdW": [-0.81, 0.0, 5.1, 5.0, 5.0], "RPBE": [0.05, 0.05, 0.6, 0.9, 1.2]}, {"step": "CH3CH2OH* → CH3CHOH* + H*", "times": "3/4", "rev-vdW-DF2": [-0.14, 0.68, 7.4, 8.4, 9.1], "r²SCAN+rVV10": [-0.23, 0.71, 7.0, 8.1, 8.8], "optB88-vdW": [-0.05, 0.77, 6.4, 7.6, 8.4], "RPBE": [0.11, 0.73, 6.8, 7.9, 8.7], "bonds_at_the_saddle": "C–H 1.54 Å", "log10_prefactor": 14.3}, {"step": "CH3CHOH* → CH3COH* + H*", "times": "3/4", "rev-vdW-DF2": [-0.32, 0.36, 10.2, 10.6, 11.0], "r²SCAN+rVV10": [-0.33, 0.31, 10.7, 11.1, 11.3], "optB88-vdW": [-0.25, 0.47, 9.0, 9.7, 10.2], "RPBE": [-0.41, 0.5, 8.7, 9.5, 10.0], "bonds_at_the_saddle": "C–H 1.49 Å", "log10_prefactor": 13.9}, {"step": "CH3COH* → CH3CO* + H*", "times": "3/4", "rev-vdW-DF2": [-0.59, 0.46, 10.0, 10.5, 10.9], "r²SCAN+rVV10": [-0.71, 0.5, 9.6, 10.2, 10.7], "optB88-vdW": [-0.57, 0.49, 9.7, 10.3, 10.7], "RPBE": [-0.47, 0.53, 9.3, 9.9, 10.5], "bonds_at_the_saddle": "O–H 1.40 Å", "log10_prefactor": 14.6}, {"step": "CH3CO* → CH2CO* + H*", "times": "3/4", "rev-vdW-DF2": [0.13, 0.73, 5.7, 6.8, 7.6], "r²SCAN+rVV10": [0.04, 0.68, 6.3, 7.3, 8.0], "optB88-vdW": [0.26, 0.86, 4.3, 5.6, 6.6], "RPBE": [0.43, 1.0, 2.9, 4.5, 5.6], "bonds_at_the_saddle": "C–H 1.52 Å", "log10_prefactor": 13.2}, {"step": "CCHCHC* + H* → CHCHCHC*", "times": "3", "rev-vdW-DF2": [0.25, 0.58, 7.1, 8.2, 9.0], "r²SCAN+rVV10": [0.31, 0.62, 6.7, 7.8, 8.7], "optB88-vdW": [0.21, 0.58, 7.0, 8.1, 8.9], "RPBE": [0.23, 0.59, 7.0, 8.1, 8.9], "bonds_at_the_saddle": "C–H 1.57 Å", "log10_prefactor": 13.3}, {"step": "CHCHCHC* + CCHCHC* → CCHCHCHCCHCHC*", "times": "3", "rev-vdW-DF2": [-0.26, 1.11, 1.0, 3.1, 4.6], "r²SCAN+rVV10": [-0.2, 1.25, -0.5, 1.9, 3.6], "optB88-vdW": [-0.35, 0.99, 2.3, 4.2, 5.5], "RPBE": [-0.24, 0.99, 2.3, 4.2, 5.5], "bonds_at_the_saddle": "C–C 1.98 Å", "log10_prefactor": 12.9}, {"step": "CH2CO* → CH2CO(g)", "times": "3/4", "values": "as above"}]}]}, "competing_reactions": {"fastest_steps_of_each_reactant_and_ligand": {"Rh(acac)(cod)*": [{"step": "Rh(acac)(cod)* → Rh(cod)* + acac*", "values": "as above"}, {"step": "Rh(acac)(cod)* → Rh(CH3C(O)CHC(CH2)O)(cod)* + H*", "rev-vdW-DF2": [-0.3, 0.44, 9.5, 10.1, 10.5], "r²SCAN+rVV10": [-0.43, 0.38, 10.1, 10.6, 11.0], "optB88-vdW": [-0.22, 0.55, 8.4, 9.2, 9.8], "RPBE": [-0.17, 0.55, 8.3, 9.1, 9.7], "bonds_at_the_saddle": "C–H 1.40 Å", "log10_prefactor": 14.0}, {"step": "Rh(acac)(cod)* → Rh(cyclo[CH2CH2CHCHCH2CHCHCH])(acac)* + H*", "rev-vdW-DF2": [-0.28, 0.74, 6.5, 7.6, 8.4], "r²SCAN+rVV10": [-0.43, 0.71, 6.8, 7.8, 8.6], "optB88-vdW": [-0.13, 0.89, 4.9, 6.2, 7.2], "RPBE": [0.23, 1.06, 3.1, 4.8, 6.0], "bonds_at_the_saddle": "C–H 1.54 Å", "log10_prefactor": 14.1}, {"step": "Rh(acac)(cod)* → Rh(acac)(cod)(g)", "rev-vdW-DF2": [2.69, 2.69, -8.6, -3.6, -0.1], "r²SCAN+rVV10": [3.38, 3.38, -16.0, -9.6, -5.2], "optB88-vdW": [2.74, 2.74, -9.2, -4.1, -0.5], "RPBE": [-0.5, 0.0, 13.0, 13.1, 13.1], "log10_prefactor": 20.0}], "CH3CH2OH*": [{"step": "acac* + CH3CH2OH* → Hacac* + CH3CH2O*", "rev-vdW-DF2": [-0.13, 0.11, 11.7, 11.7, 11.7], "r²SCAN+rVV10": [-0.17, 0.14, 11.4, 11.4, 11.5], "optB88-vdW": [-0.09, 0.13, 11.5, 11.5, 11.5], "RPBE": [0.04, 0.3, 9.6, 10.0, 10.3], "bonds_at_the_saddle": "O–H 1.41 Å, O–H 1.09 Å", "log10_prefactor": 12.7}, {"step": "CH3CH2OH* → CH3CH2OH(g)", "rev-vdW-DF2": [0.75, 0.75, 8.9, 10.1, 11.0], "r²SCAN+rVV10": [0.95, 0.95, 6.8, 8.4, 9.5], "optB88-vdW": [0.81, 0.81, 8.3, 9.6, 10.5], "RPBE": [-0.05, 0.0, 13.0, 13.1, 13.1], "log10_prefactor": 16.8}, {"step": "CH3CH2OH* → CH3CHOH* + H*", "values": "as above"}], "acac*": [{"step": "acac* + CH3CH2OH* → Hacac* + CH3CH2O*", "values": "as above"}, {"step": "acac* → CH3C(O)CHC(CH2)O* + H*", "values": "as above"}], "cod*": [{"step": "cod* → cyclo[CH2CH2CHCHCH2CHCHCH]* + H*", "rev-vdW-DF2": [-0.63, 0.23, 11.5, 11.7, 11.9], "r²SCAN+rVV10": [-0.7, 0.22, 11.5, 11.7, 11.9], "optB88-vdW": [-0.54, 0.31, 10.6, 11.0, 11.3], "RPBE": [-0.46, 0.35, 10.1, 10.6, 11.0], "bonds_at_the_saddle": "C–H 1.33 Å", "log10_prefactor": 13.7}, {"step": "cod* → cod(g)", "rev-vdW-DF2": [2.06, 2.06, -3.5, 0.4, 3.1], "r²SCAN+rVV10": [2.57, 2.57, -9.0, -4.1, -0.8], "optB88-vdW": [1.95, 1.95, -2.3, 1.3, 3.9], "RPBE": [-0.06, 0.0, 13.0, 13.1, 13.1], "log10_prefactor": 18.5}]}, "the_precursor_alone": {"about": "One dose and purge of the precursor on the clean face at 400 °C, in rev-vdW-DF2's simulation.", "gases_given_off_less_taken_up_per_nm2": {"H2(g)": 11, "CO(g)": 3.3, "Rh(acac)(cod)(g)": -1.7}, "left_on_each_nm2": {"CCHCHC*": 2.9, "CCHCHCHC*": 1.4}, "one_of_its_routes": "Rh(acac)(cod)(g) → Rh(s) + CCHCHCHC* + 3/2 CCHCHC* + 2 CO(g) + 13/2 H2(g)", "steps": [{"step": "Rh(acac)(cod)(g) → Rh(acac)(cod)*", "values": "as above"}, {"step": "Rh(acac)(cod)* → Rh(cod)* + acac*", "values": "as above"}, {"step": "Rh(cod)* → Rh(cyclo[CH2CH2CHCHCH2CHCHCH])* + H*", "values": "as above"}, {"step": "Rh(cyclo[CH2CH2CHCHCH2CHCHCH])* → Rh* + cyclo[CH2CH2CHCHCH2CHCHCH]*", "values": "as above"}, {"step": "cyclo[CH2CH2CHCHCH2CHCHCH]* → cyclo[CH2CHCHCHCH2CHCHCH]* + H*", "values": "as above"}, {"step": "cyclo[CH2CHCHCHCH2CHCHCH]* → cyclo[CCHCH2CHCHCHCH2CH]* + H*", "values": "as above"}, {"step": "cyclo[CCHCH2CHCHCHCH2CH]* → cyclo[CCCH2CHCHCHCH2CH]* + H*", "values": "as above"}, {"step": "cyclo[CCCH2CHCHCHCH2CH]* → cyclo[CCCH2CHCHCCH2CH]* + H*", "values": "as above"}, {"step": "cyclo[CCCH2CHCHCCH2CH]* → cyclo[CCCH2CHCHCCHCH]* + H*", "values": "as above"}, {"step": "cyclo[CCCH2CHCHCCHCH]* → cyclo[CCCHCHCCHCHCH]* + H*", "values": "as above"}, {"step": "cyclo[CCCHCHCCHCHCH]* → CCHCHCHCCHCHC*", "values": "as above"}, {"step": "acac* → CH3C(O)CHC(CH2)O* + H*", "values": "as above"}, {"step": "CH3C(O)CHC(CH2)O* → CH2C(O)CHC(CH2)O* + H*", "values": "as above"}, {"step": "CH2C(O)CHC(CH2)O* → CH2C(O)CHC(CH)O* + H*", "values": "as above"}, {"step": "CH2C(O)CHC(CH)O* → CH2C(O)CHCO* + CH*", "values": "as above"}, {"step": "CCHCHCHCCHCHC* → CCHCHCHC* + CHCHC*", "rev-vdW-DF2": [0.22, 1.32, 0.3, 2.7, 4.4], "r²SCAN+rVV10": [0.16, 1.37, -0.3, 2.2, 4.0], "optB88-vdW": [0.2, 1.28, 0.7, 3.0, 4.7], "RPBE": [0.06, 1.23, 1.3, 3.5, 5.1], "bonds_at_the_saddle": "C–C 2.01 Å", "log10_prefactor": 14.3}, {"step": "CH2C(O)CHCO* → CH2C(CH)O* + CO*", "values": "as above"}, {"step": "CH2C(CH)O* → CH2C(C)O* + H*", "values": "as above"}, {"step": "CH2C(C)O* → CH2CO* + C*", "values": "as above"}, {"step": "CH2CO* → CHCO* + H*", "rev-vdW-DF2": [-0.17, 0.5, 9.6, 10.3, 10.8], "r²SCAN+rVV10": [-0.14, 0.56, 8.9, 9.7, 10.3], "optB88-vdW": [-0.12, 0.55, 9.0, 9.8, 10.4], "RPBE": [-0.26, 0.4, 10.6, 11.2, 11.6], "bonds_at_the_saddle": "C–H 1.54 Å", "log10_prefactor": 14.7}, {"step": "CHCO* → CO* + CH*", "rev-vdW-DF2": [-1.19, 0.24, 11.0, 11.4, 11.7], "r²SCAN+rVV10": [-1.33, 0.2, 11.4, 11.8, 12.0], "optB88-vdW": [-1.13, 0.32, 10.1, 10.7, 11.0], "RPBE": [-1.11, 0.31, 10.2, 10.8, 11.1], "bonds_at_the_saddle": "C–C 1.59 Å", "log10_prefactor": 13.5}, {"step": "CO* → CO(g)", "times": "2", "values": "as above"}, {"step": "2 CH* → C2H2*", "times": "1/2", "values": "as above"}, {"step": "C2H2* → CHC* + H*", "times": "1/2", "rev-vdW-DF2": [0.27, 0.97, 4.6, 6.2, 7.3], "r²SCAN+rVV10": [0.17, 0.93, 5.1, 6.6, 7.7], "optB88-vdW": [0.4, 1.09, 3.3, 5.1, 6.4], "RPBE": [0.39, 1.09, 3.3, 5.1, 6.4], "bonds_at_the_saddle": "C–H 1.61 Å", "log10_prefactor": 14.7}, {"step": "CHC* + CH* → CHCHC*", "times": "1/2", "rev-vdW-DF2": [0.07, 1.21, 0.1, 2.3, 3.9], "r²SCAN+rVV10": [0.16, 1.35, -1.4, 1.2, 2.9], "optB88-vdW": [0.0, 1.17, 0.5, 2.7, 4.2], "RPBE": [0.01, 1.19, 0.3, 2.5, 4.1], "bonds_at_the_saddle": "C–C 2.00 Å", "log10_prefactor": 13.0}, {"step": "CHCHC* + CH* → CHCHCHC*", "times": "1/2", "rev-vdW-DF2": [0.0, 0.92, 3.0, 4.7, 5.9], "r²SCAN+rVV10": [0.09, 1.05, 1.6, 3.6, 5.0], "optB88-vdW": [0.0, 0.94, 2.7, 4.5, 5.7], "RPBE": [0.01, 0.95, 2.7, 4.5, 5.7], "bonds_at_the_saddle": "C–C 1.94 Å", "log10_prefactor": 12.8}, {"step": "CHCHCHC* → CCHCHC* + H*", "times": "1/2", "values": "as above"}, {"step": "CHCHC* + C* → CCHCHC*", "rev-vdW-DF2": [-0.54, 0.99, 2.3, 4.2, 5.5], "r²SCAN+rVV10": [-0.39, 1.15, 0.7, 2.8, 4.3], "optB88-vdW": [-0.56, 1.0, 2.2, 4.1, 5.4], "RPBE": [-0.59, 0.99, 2.4, 4.2, 5.5], "bonds_at_the_saddle": "C–C 2.08 Å", "log10_prefactor": 12.9}, {"step": "2 H* → H2*, with no saddle by assumption", "times": "13/2", "note": "Many starts of H2* fell apart as they relaxed on the learned potential PET-MAD, so the simulation lets it split and rejoin with no saddle, beside any path that has one. DFT didn't test that.", "reaction_energy_eV": {"rev-vdW-DF2": 0.57, "r²SCAN+rVV10": 0.62, "optB88-vdW": 0.53, "RPBE": 0.53}}, {"step": "H2* → H2(g)", "times": "13/2", "rev-vdW-DF2": [0.47, 0.47, 9.4, 10.2, 10.7], "r²SCAN+rVV10": [0.65, 0.65, 7.4, 8.6, 9.3], "optB88-vdW": [0.39, 0.39, 10.3, 10.9, 11.3], "RPBE": [0.22, 0.22, 12.0, 12.3, 12.6], "log10_prefactor": 14.3}, {"step": "Rh* → Rh(s)", "values": "as above"}]}, "by_thermodynamics": {"about": "Each reactant's most favourable overall reaction by itself or with the film, whatever its rate, among the calculated solids and this network's gases, by rev-vdW-DF2's free energy at 300 °C.", "Rh(acac)(cod)": {"reaction": "Rh(acac)(cod)(g) → Rh(s) + 29/4 C(s) + CO2(g) + 19/4 CH4(g)", "electronic energy, and free energy at 200, 300 and 400 °C with each gas at 1 bar, in eV": {"rev-vdW-DF2": [-4.42, -7.87, -8.51, -9.13], "r²SCAN+rVV10": [-4.42, -7.87, -8.51, -9.14], "optB88-vdW": [-4.48, -7.93, -8.57, -9.19], "RPBE": [-4.36, -7.81, -8.45, -9.07]}, "agreement": "The functionals agree on the sign at 300 °C, where they differ by up to 0.12 eV, or 1% of its mean size."}, "CH3CH2OH": {"reaction": "CH3CH2OH(g) → 1/2 CO2(g) + 3/2 CH4(g)", "electronic energy, and free energy at 200, 300 and 400 °C with each gas at 1 bar, in eV": {"rev-vdW-DF2": [-0.68, -1.36, -1.48, -1.6], "r²SCAN+rVV10": [-0.68, -1.36, -1.48, -1.6], "optB88-vdW": [-0.71, -1.4, -1.52, -1.63], "RPBE": [-0.92, -1.61, -1.72, -1.84]}, "agreement": "The functionals agree on the sign at 300 °C, where they differ by up to 0.24 eV, or 15% of its mean size."}}, "decomposition_in_the_gas": {"method": "Single points in Gaussian bases in our DFT code, on PBE0-D3(BJ) structures, for the single steps that a search with the learned potential OrbMol-v2 found likeliest. Saddles have transition-state theory's rates, and bonds that break without one a ceiling, from rejoining at every collision. The rates are for 10 Pa of the vapour in 100 Pa of N2, and are forward ones alone, so less is lost where the products rejoin. Surfaces, chains and routes of several steps aren't counted, and can be far faster. Against 5 measured rates of silanes' and aluminium alkyls' eliminations at high pressure, the rates were off by a mean factor of 18.1 in ωB97M-V, 19.8 in PBE0-D3(BJ) and 86.0 in r²SCAN-D4. As free-energy barriers, in ωB97M-V, 8 differences between them of over 0.2 eV (0.68 on average) were 29% off, and 100% had the right sign. So ωB97M-V missed our pass mark (tenfold, with differences under 50% off and 85% right in sign). No transition metal's rate was checked, nor the slowing at low pressure. These rates aren't in the simulation.", "Rh(acac)(cod)": {"fastest_at_400_°C": "Rh(acac)(cod) → Rh(CH3)(cod) + CH3C(O)CHCO", "doubts": ["A cyclic diene can pass its hydrogens to the metal and on to another ligand, or lose them as H2, in several steps, which the total lacks."], "log10 of a ceiling on the calculated channels' forward rate per second at 200, 300 and 400 °C": {"ωB97M-V": [-12.1, -6.2, -2.0], "PBE0-D3(BJ)": [-12.2, -6.2, -2.1], "r²SCAN-D4": [-12.0, -6.1, -1.9], "ωB97M(2)": [-13.1, -7.0, -2.7], "CCSD(T)": [-12.6, -6.6, -2.4]}}, "CH3CH2OH": {"fastest_at_400_°C": "CH3CH2OH → C2H4 + H2O", "log10 of the calculated channels' forward rate per second at 200, 300 and 400 °C": {"ωB97M-V": [-16.4, -11.2, -7.5], "PBE0-D3(BJ)": [-16.1, -10.9, -7.2], "r²SCAN-D4": [-14.7, -9.7, -6.2], "ωB97M(2)": [-16.9, -11.6, -7.8], "CCSD(T)": [-17.1, -11.8, -7.9]}}}}, "simulated_growth": {"about": "Simulated every 25 °C. Growth is the metal's atoms a nm² in the last cycle, and counts from 0.15. It's unlimited, as in chemical vapour deposition, if it's over 30 or if a dose of the precursor by itself still deposits over a quarter as much after 200 to 1,900 s of it, on the shared steps, which lack any traps or routes that this cycle's add. That deposit may then still be changing, by tenfold or more. What one reactant deposits otherwise is named at about that share, and etching is a net loss of the metal. Such rates assume an endless supply of gas. Self-limited growth needn't be saturated, since the cycle may clear the residues that stop a reactant by itself. A window is where growth is self-limited, the metal's share of the deposit is within 9 at.% of the film's, the precursor doesn't go on depositing with its residues, and no foreign solid is named. One is named only if it's favoured at the end of every dose (in unlimited growth, of the precursor's), among the elements and the incomplete set of compounds, nearly all binary, that were calculated. The face also has to hold over one atom a nm² of each of its foreign elements, even if only in whole ligands, so a solid may be favoured within a window too. Of several, the one that gains most for each of its atoms is named, though another may be more stable. Where the cycles swing, and no solid passes that test in all of them, one that passes it in over half of them is named. All four functionals put every checked deposition from a halide, a carbonyl or RuO4 too far uphill, by about half of its enthalpy's mean size, so a lack of growth, or etching, may be false even where they agree.", "doubt": "The precursor's carbon has no sink in the model's main runs, so any that stays shuts the face, and limits the growth by assumption. A lack of deposition by the precursor alone, or a window's upper end, is therefore no sign that it's stable. In the other limit, if its carbon can also become graphite with no barrier, which may be too easy, the precursor alone first goes on depositing at 375 °C in rev-vdW-DF2. Only bare C atoms and chains become graphite, so any other fragments can jam the face, and delay that by over 100 K.", "rev-vdW-DF2": {"outcomes": {"50 to 650 °C": "no growth of Rh, with solid C favoured"}, "°C": [100, 150, 200, 250, 300, 350, 400], "Rh in a cycle": [0, 0, 0, 0, 0, 0, 0], "Rh from the precursor alone, with no sink for its carbon": [0, 0, 0, 0, 0, 0, 0], "Rh from the precursor alone, if its residues can form solids, and its carbon graphite, with no barrier": [0, 0, 0, 0, 0, 0, 2.6], "C left in broken ligands by its first dose": [12, 18, 19, 18, 18, 18, 18], "at_400_°C_where_the_cycles_give_no_growth": {"left_on_each_nm2": {"CCHCHC*": 4.0, "CCHCHCHC*": 0.42}}}, "r²SCAN+rVV10": {"outcomes": {"50 to 650 °C": "no growth of Rh, with solid C favoured"}, "°C": [100, 150, 200, 250, 300, 350, 400], "Rh in a cycle": [0, 0, 0, 0, 0, 0, 0], "Rh from the precursor alone, with no sink for its carbon": [0, 0, 0, 0, 0, 0, 0], "Rh from the precursor alone, if its residues can form solids, and its carbon graphite, with no barrier": [0.0059, 0, 0, 0, 0, 0, 2.4], "C left in broken ligands by its first dose": [17, 18, 18, 18, 18, 18, 18], "at_400_°C_where_the_cycles_give_no_growth": {"left_on_each_nm2": {"CCHCHC*": 3.1, "CCHCHCHC*": 1.1}}}, "optB88-vdW": {"outcomes": {"50 to 650 °C": "no growth of Rh, with solid C favoured"}, "°C": [100, 150, 200, 250, 300, 350, 400], "Rh in a cycle": [0, 0, 0, 0, 0, 0, 0], "Rh from the precursor alone, with no sink for its carbon": [0.018, 0, 0, 0, 0, 0, 0], "Rh from the precursor alone, if its residues can form solids, and its carbon graphite, with no barrier": [0.021, 0, 0, 0, 0, 0, 0], "where_the_layer_swings_from_cycle_to_cycle_so_that_the_last_ones'_mean_is_given": "425 and 475 °C", "C left in broken ligands by its first dose": [14, 17, 22, 21, 20, 20, 19], "at_400_°C_where_the_cycles_give_no_growth": {"left_on_each_nm2": {"CCHCHC*": 3.0, "CCHCHCHC*": 1.1, "CCHCHCHCCHCHC*": 0.15}}}, "RPBE": {"outcomes": {"50 to 325 °C": "no growth of Rh", "350 to 650 °C": "no growth of Rh, with solid C favoured"}, "°C": [100, 150, 200, 250, 300, 350, 400], "Rh in a cycle": [0, 0, 0, 0, 0, 0, 0], "Rh from the precursor alone, with no sink for its carbon": [0, 0, 0, 0, 0, 0, 0], "Rh from the precursor alone, if its residues can form solids, and its carbon graphite, with no barrier": [0, 0, 0, 0, 0, 0, 0], "C left in broken ligands by its first dose": [0, 0, 0, 0, 0, 0, 0], "at_400_°C_where_the_cycles_give_no_growth": {"left_on_each_nm2": {"C*": 1.3}, "most_limiting_step": "The face is still slowly filling with C, of which the doses remove less than they bring."}}, "rev-vdW-DF2, if every adsorbate crowds every other": {"50 to 650 °C": "no growth of Rh, with solid C favoured"}}, "one_simulated_cycle": {"about": "Cycle 100 of rev-vdW-DF2's simulation at 400 °C, on each nm². Only the largest amounts are given.", "doses": [{"dose": "Rh(acac)(cod)", "gases_given_off_less_taken_up": {}, "left_after_its_purge": {"CCHCHC*": 4.0, "CCHCHCHC*": 0.42}}, {"dose": "CH3CH2OH", "gases_given_off_less_taken_up": {}, "left_after_its_purge": {"CCHCHC*": 4.0, "CCHCHCHC*": 0.42}}]}, "simulated_window_up_to_400_°C": {"rev-vdW-DF2": "none", "r²SCAN+rVV10": "none", "optB88-vdW": "none", "RPBE": "none", "agreement": "No functional has one.", "rev-vdW-DF2, if every adsorbate crowds every other": "none"}}